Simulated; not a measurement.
{"formula": "PtS", "space_group": "P4_2/mmc", "property": "vacancy", "of": {"defect": "Pt vacancy", "charge": 0}, "method": {"name": "r²SCAN supercell, relaxed in a fixed cell", "program": "dft", "known_error": "In 25 pure metals the vacancy's energy was 0.3 eV from the measured one on average and up to 1.1 eV off, and five vacancies other than O's in compounds with a gap were 0.2 to 1.1 eV too low; no alloy or metallic compound was checked, and of magnetic compounds only two oxides, whose O vacancies were 0.3 and 0.9 eV too high."}, "notes": ["It is in a supercell of 64 atoms that repeats every 11.6 Å.", "In the compound the chemical potential of Pt is at most its element's, and wherever it is lower, the vacancy costs less by as much.", "This functional tends to spread holes that may really be localised, with a distortion and a deep level, and no starting structure was made to localise a single one.", "Only the neutral defect was calculated, though in a crystal with a gap a charged one may cost less.", "The values leave out spin–orbit coupling."], "caution": "The crystal's structure or ground state is in some doubt; see the notes after the results.", "values": {"formation_energy_with_its_atom_put_in_its_element_eV": 2.47, "the_same_with_no_atom_moved_eV": 2.64, "element_as": "fcc Pt (space group Fm-3m)", "change_of_net_moment_muB": 0.0}, "structure": {"cell": {"a": 3.495, "c": 6.112}, "sites": [["Pt", "2c", 0, 0.5, 0], ["S", "2e", 0, 0, 0.25]], "relaxed_in": "r²SCAN", "starting_structure": "a measured one from the Crystallography Open Database"}, "ground_state": {"method": "r²SCAN", "program": "dft", "energy_above_hull_meV_per_atom": 0, "magnetic_order": "none"}, "notes_on_the_results": {"notes": ["Relaxing moves the nearest atoms: 4 S by 0.01 Å inwards.", "The crystal's gap in r²SCAN is 0.79 eV, and the vacancy leaves 2.0 holes in the valence band or near it. Electrons or holes crowd the band of so small a cell, and an estimate of that, 0.02 eV, has been taken off the energy.", "A learned potential (PET-OMat) gave DFT its first guess, and found no other low minimum by pushing the atoms around this vacancy. Four further starting structures for DFT had a new bond or two between the vacancy's anions. Those gave no clearly lower form.", "The remaining notes are on the crystal's structure and ground state.", "Learned potentials relaxed some other structures of this formula and put them higher, and DFT didn't calculate them, so one may still be lower.", "At its size, the gap in r²SCAN is typically 20 to 40% too narrow, by our tests, and can be under half the real one."]}, "run_times": {"this_property": ["The learned potential PET-OMat, relaxations of a supercell with a vacancy (63 atoms, 1 defect position): 46 s on 16 vCPUs (AMD EPYC).", "r²SCAN relaxation in a fixed cell, 6 runs (2×2×2 k-mesh): from 28 s (64 atoms, 4 steps) to 55 s (63 atoms, 8 steps) on 16 vCPUs (AMD EPYC), summing to 4.0 min.", "r²SCAN single point, 11 runs (63 atoms): from 36 s to 52 s (both of those: 2×2×2 k-mesh, spin-polarised) on 16 vCPUs (AMD EPYC), summing to 8.0 min.", "r²SCAN single point, 2 runs: 7 s (4 atoms, 128 k-points) and 37 s (63 atoms, 2×2×2 k-mesh) on 4 vCPUs (AMD EPYC).", "Together these used 3.5 vCPU-hours.", "Its runs, timed or not, include those on the perfect crystal, but not any shared ones behind its element's energy."]}}